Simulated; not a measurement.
{"formula": "Bi2TeO6", "space_group": "P2_1/c", "property": "lattice thermal conductivity", "of": {"temperature_K": 300}, "method": {"name": "the phonons' Boltzmann equation with three-phonon, four-phonon and isotope scattering, and wave-like tunnelling between branches, on forces from r²SCAN", "program": "The DFT code, phono3py 4.13 and FourPhonon 1.3, with our own scripts for the force constants", "known_error": "In our test of r²SCAN near 300 K on 44 crystals that are bonded in three dimensions, it lay typically 13% above single crystals' measured values and 50% above polycrystals', and one in ten was off by a factor of 2."}, "notes": ["The crystal is taken as perfectly ordered, and any mixing of its elements on one kind of site, as in a solid solution, would usually lower the conductivity, and greatly if their masses differ widely.", "The conductivity is a mean over directions, for the perfect lattice as it is at 0 K, whether or not that survives to this temperature.", "The force constants were fitted to the forces in 78 randomly displaced supercells, with Born charges found by perturbation theory with r²SCAN.", "The strongest bonds set the cubic forces' share, which says little of a loosely held atom.", "The carriers' medians are weighted by the heat that each mode carries, and that of the free path needn't be the product of the other two. These medians follow whichever modes still carry the heat, so more scattering can raise them.", "The carriers' speed along a direction is only its part that way, and the figures that name no direction are of the mean.", "Branches are counted from the lowest at each wavevector.", "The phonons' mesh has 315 wavevectors, and a listed mode's share of the heat is that of all its equivalent wavevectors together. The modes nearest Γ also stand for the longer waves that the mesh misses, so their shares, and those of the lowest frequencies, depend on the mesh.", "Tunnelling between branches is in the conductivity, and is left out of the shares of the heat and of the medians.", "The grains' walls are taken to scatter every phonon. The values by axis within one grain have the bulk crystal's tunnelling.", "Wavevectors q are in the reciprocal axes of the conventional cell.", "The vibrations are calculated without spin–orbit coupling, which can shift them with such heavy atoms.", "The remaining notes are on the crystal's structure and ground state.", "With spin–orbit coupling a gap in r²SCAN is usually too narrow, so it needn't be nearer the real one than the gap without."], "caution": "The crystal's structure or ground state is in some doubt; see the notes after the results.", "structure": {"cell": {"a": 5.453, "b": 6.813, "c": 9.426, "beta": 123.48}, "sites": [["Bi", "4e", 0.2901, 0.1055, 0.7693], ["Te", "2a", 0, 0, 0], ["O", "4e", 0.1354, 0.0913, 0.2248], ["O", "4e", 0.2648, 0.7799, 0.0977], ["O", "4e", 0.3117, 0.1455, 0.0067]], "relaxed_in": "r²SCAN", "starting_structure": "a calculated one from the Open Quantum Materials Database"}, "values": {"conductivity_W_per_m_K": 2.9, "conductivity_by_axis_W_per_m_K": {"a": 4.9, "b": 1.7, "c": 2.6}, "principal_conductivities_W_per_m_K": [1.7, 2.1, 5.0], "isotopically_pure_conductivity_W_per_m_K": 3.0, "conductivity_in_100_nm_grains_W_per_m_K": 2.2, "conductivity_by_axis_within_one_100_nm_grain_W_per_m_K": {"a": 3.7, "b": 1.3, "c": 1.9}, "frequency_below_which_heat_is_carried_in_100_nm_grains_cm-1": {"50%": 42, "90%": 238}, "percent_of_heat_by_the_lowest_three_branches_in_100_nm_grains": 54, "lattice_thermal_diffusivity_mm2_per_s": 1.5, "isochoric_heat_capacity_MJ_per_m3_K": 1.98, "heat_carriers": {"median_free_path_nm": 30, "median_speed_km_per_s": 1.8, "median_lifetime_ps": 14, "percent_of_heat_capacity_that_carries_half_the_heat": 1.3}, "heat_carriers_along_the_best_direction": {"median_speed_km_per_s": 1.7, "median_lifetime_ps": 14, "percent_of_heat_capacity_that_carries_half_the_heat": 0.98}, "heat_carriers_along_the_worst_direction": {"median_speed_km_per_s": 1.1, "median_lifetime_ps": 14, "percent_of_heat_capacity_that_carries_half_the_heat": 0.71}, "frequency_below_which_heat_is_carried_cm-1": {"50%": 36, "90%": 150}, "percent_of_heat_by_frequency_cm-1": {"0 to 50": 69, "50 to 100": 19, "100 to 150": 2, "150 to 200": 2, "200 to 250": 1, "250 to 300": 1, "300 to 350": 1, "over 350": 4}, "percent_of_heat_by_branch": {"1": 20, "2": 23, "3": 21, "4": 7, "5": 7, "6": 4, "7 to 54": 17}, "modes_that_carry_the_most_heat": [{"branch": 3, "at": "q = (1/9, 0, −1/5)", "equivalent_wavevectors": 2, "frequency_cm-1": 28, "speed_km_per_s": 3.8, "lifetime_ps": 31, "percent_of_heat": 2.8}, {"branch": 2, "at": "q = (0, 1/7, 0)", "equivalent_wavevectors": 2, "frequency_cm-1": 14, "speed_km_per_s": 2.0, "lifetime_ps": 110, "percent_of_heat": 2.6}, {"branch": 3, "at": "q = (0, 0, 1/5)", "equivalent_wavevectors": 2, "frequency_cm-1": 21, "speed_km_per_s": 2.6, "lifetime_ps": 56, "percent_of_heat": 2.5}, {"branch": 3, "at": "q = (1/9, 0, 0)", "equivalent_wavevectors": 2, "frequency_cm-1": 32, "speed_km_per_s": 4.0, "lifetime_ps": 24, "percent_of_heat": 2.4}, {"branch": 3, "at": "q = (1/9, 1/7, −1/5)", "equivalent_wavevectors": 4, "frequency_cm-1": 31, "speed_km_per_s": 3.5, "lifetime_ps": 18, "percent_of_heat": 2.3}, {"branch": 1, "at": "q = (1/9, 0, 0)", "equivalent_wavevectors": 2, "frequency_cm-1": 17, "speed_km_per_s": 1.9, "lifetime_ps": 92, "percent_of_heat": 2.1}, {"branch": 3, "at": "q = (1/9, 1/7, 0)", "equivalent_wavevectors": 4, "frequency_cm-1": 36, "speed_km_per_s": 3.3, "lifetime_ps": 18, "percent_of_heat": 2.0}, {"branch": 2, "at": "q = (1/9, 1/7, 0)", "equivalent_wavevectors": 4, "frequency_cm-1": 24, "speed_km_per_s": 2.1, "lifetime_ps": 30, "percent_of_heat": 1.5}], "heat_capacity_weighted_anharmonic_linewidth_percent_of_frequency": 2.2, "cubic_forces_at_classical_thermal_displacements_percent_of_harmonic": 14, "four_phonon_percent_of_heat_carrying_phonons_scattering": 10, "tunnelling_percent_of_conductivity": 7}, "ground_state": {"method": "r²SCAN", "program": "dft", "energy_above_hull_meV_per_atom": 27, "magnetic_order": "none"}, "notes_on_the_results": {"notes": ["The direction of the lowest principal value lies along b.", "The conductivity would be 12% higher without four-phonon scattering, and 2% lower in the relaxation-time approximation.", "Our own correction for the longest sound waves, which phono3py's mesh samples poorly, gives 13% of the conductivity.", "Tunnelling isn't calculated again for the mean values without four-phonon scattering, with one isotope of each element and in grains, but is held at 0.20 W/(m K).", "By the fitted force constants, the lowest optical mode at Γ is 39 cm⁻¹, moving the atoms mostly along b, with 85% of its kinetic energy on Bi and 15% on O; and the lowest mode of the waves that double the cell, at q = (0, 0, 1/2), is 30 cm⁻¹, moving the atoms mostly along a, with 70% of its kinetic energy on Bi, 18% on Te and 12% on O. Under 40 cm⁻¹ the fit can be off by tens of cm⁻¹, and can hide a weak instability.", "A separate calculation of its harmonic spectrum, by frozen waves, found no imaginary mode at its own wavevectors.", "The remaining notes are on the crystal's structure and ground state.", "The crystal's relaxation moved far from the starting structure.", "The crystal lies 27 meV per atom above another structure of this formula, one from our own calculations in space group P2_1/c too but with its atoms arranged differently.", "Another structure of this formula, one from the Materials Project in space group Cmce, lies 19 meV per atom below the crystal.", "Without spin–orbit coupling, a wide gap in r²SCAN of an oxide of Bi is typically within about 10% of the measured edge of absorption."]}, "run_times": {"this_property": ["Drawing of randomly displaced supercells: 2 s on 4 vCPUs (AMD EPYC).", "r²SCAN single point, 76 runs: from 10 s (72 atoms, 4 k-points) to 37 s (90 atoms, 2×2×2 k-mesh) on 16 vCPUs (AMD EPYC), summing to 20 min.", "r²SCAN single point, 6 runs (54 atoms, 4 k-points): 20 to 29 s each on 4 vCPUs (AMD EPYC), summing to 2.4 min.", "r²SCAN DFPT permittivity and Born charges with their ground state (18 atoms, 36 k-points, further k-points of its own for the field's response): 15 s on 16 vCPUs (AMD EPYC).", "phono3py and FourPhonon, phonon Boltzmann transport with three-phonon scattering and randomly sampled four-phonon processes, after a fit of force constants to given forces (18 atoms, 315 three-phonon q-points): 5.3 min on 16 vCPUs (AMD EPYC).", "Together these used 7.0 vCPU-hours."]}}